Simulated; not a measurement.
{"fragment": "NH2", "formula": "H2N", "covered_by": "cymene*, 1 in the cell, or 0.6 a nm²", "abbreviations": {"cymene": "p-cymene, C10H14"}, "face": "Ru(0001)", "about": "Part of a network of reactions for the thermal atomic layer deposition of Ru on itself. The slab was cut from the crystal at rev-vdW-DF2's lattice (a = 2.711, c = 4.276 Å), and is 6.4 Å thick, with its lowest 50% of atoms held. In rev-vdW-DF2's tests of this slab with Cl, CO and an adatom, a finer k-mesh than the energies' moved an energy of adsorption by up to 0.01 eV (0.5%), a wider cell (where the site was the same) by 0.01 eV (0.6%), and more held layers by 0.07 eV (3.3%), where the percentages are of those energies' mean size.", "method": "Plane-wave PAW DFT in our DFT code. rev-vdW-DF2 made the structures and vibrations, from starts that learned potentials proposed, and r²SCAN+rVV10, optB88-vdW and RPBE are single points on those structures. optB88-vdW is close kin to rev-vdW-DF2, so their agreement shows little. RPBE has no dispersion, so it binds large fragments too weakly, to the slab and to each other. A star marks what is adsorbed. Energies are electronic, with no zero-point energy unless they say so. PET-MAD ran with D3 dispersion. The slab is Ru100, with its lowest 50 atoms held, in a cell of 1.59 nm² by 25 Å, with a dipole correction. Its k-mesh is 2×2 shifted for structures and 3×3 shifted for energies, which are extrapolated from a Gaussian smearing of 0.2 eV. Each energy had a search for lower electronic states. rev-vdW-DF2's also tested for a magnet, and the other methods have spin only where it found one. In a bond or a structure the slab's atoms are marked (s) and the layer's (l), and z is from the slab's highest atom under the layer alone. Atoms count as bonded within 1.22 times the sum of their covalent radii plus 0.1 Å, and hollows of different stacking aren't told apart. Wavenumbers are with the slab held still, so by the reduced mass the stretch of a bond to one of its atoms is too low, by up to about half where that atom is much the lighter. The layer is held still too, so the stretch of a heavy atom's bond to one of its light atoms can be several times too low. The layer's copies are spectators, and whatever the equation names is added to them. Every structure has that same count, which stay whole on the slab but are arranged anew, and its energy is taken against the layer alone, as its own search arranged it, which needn't be the lowest way. What is added can squeeze the spectators into the rest of a small cell, which can cost more than on a wide face at this coverage. Only a metal atom that is added, bare or in a complex, may bond to spectators, and not if one of its ligands is their like. Any other bond to one counts as another species, and so as another step. Whether such a layer would form, or last at a process's temperature, isn't tested here.", "the_layer_alone_in_rev-vdW-DF2": {"copies_by_their_bonds": {"C to 1 Ru (×5); H to 1 Ru": 1}}, "known_errors": ["Against 9 binding energies of H, O and small molecules on Ru, Rh and Ir, derived from measurements, the mean absolute error was 0.33 eV (29% of the mean size) in rev-vdW-DF2, 0.49 (43%) in r²SCAN+rVV10, 0.33 (29%) in optB88-vdW and 0.29 (25%) in RPBE. In rev-vdW-DF2, all of them were too strong. RPBE's error is mostly that of NH₃ and two alkanes, which it binds too weakly or not at all. In rev-vdW-DF2, 7 differences between them of over 0.2 eV (0.61 on average) were 25% off, and 100% had the right sign. So rev-vdW-DF2 missed our pass mark (0.2 eV and 25%, with differences under 50% off and 85% right in sign). Trends between faces are barely tested. No measured case had a halogen, a precursor or a large ligand, or was on Mo or a compound.", "That check is of clean faces. Among spectators only two values were checked, water's binding among O on Ru and CO's barrier to burning among O on Rh (with 0.44 of a layer, against the measured 0.5), and the mean absolute error was 0.18 eV (20% of the mean size) in rev-vdW-DF2, 0.33 (37%) in r²SCAN+rVV10, 0.18 (21%) in optB88-vdW and 0.27 (30%) in RPBE. These are too few for a pass.", "A lower arrangement may exist. A fragment that is no step's reactant has seldom had such a start.", "Of 161 random states and tops on covered faces, a search twice as long from another seed found one lower by over 0.1 eV for 29 (18%), by 1.12 eV at most, and only a higher one for 25. It found one for 1 of the 2 that had none.", "In 14 random cases with no spin in the narrower cells, VASP's r²SCAN+rVV10 gave the saddles' heights over their two ends within 0.008 eV of this program's on average (1.0% of their mean size), and 0.04 eV at worst."], "search": "The learned potential PET-MAD relaxed 73 starts, and then 32 changes to the lowest. Some were set aside, as a spectator broke up (5 starts); it bonded to a spectator (2 starts). Another learned potential relaxed the lowest again. DFT relaxed 4 of the proposed structures.", "reaction": "NH3(g) → NH2* + 0.5 H2(g)", "its_energy_eV": {"covered": {"rev-vdW-DF2": -0.68, "r²SCAN+rVV10": -0.73, "optB88-vdW": -0.68, "RPBE": -0.12, "range": "0.61 eV, 110% of their mean size (0.05 eV without RPBE)", "signs": "agree"}, "clean": {"rev-vdW-DF2": -0.75, "r²SCAN+rVV10": -0.81, "optB88-vdW": -0.73, "RPBE": -0.18}}, "rise_from_the_clean_face_eV": {"rev-vdW-DF2": 0.07, "r²SCAN+rVV10": 0.08, "optB88-vdW": 0.06, "RPBE": 0.07, "range": "0.02 eV, of values near zero (0.02 eV without RPBE)", "signs": "agree"}, "in_rev-vdW-DF2": {"bonded": "N to 2 Ru", "bonded_on_the_clean_face": "N to 2 Ru", "bonds_to_the_slab_Å": {"N1–Ru(s)": [2.11, 2.11]}, "own_bonds_Å": {"N1–H2": 1.02, "N1–H3": 1.02}, "bader_charge_e": -0.34, "bader_charges_e": {"N1": -1.06, "H2": 0.35, "H3": 0.36}, "work_function_eV": {"the_layer_alone": 4.25, "with_it": 4.04}, "wavenumbers_cm-1": "160 310 474 625 634 692 1493 3320 3405", "to_the_nearest_spectators_Å": ["N1–H(l) 4.61"], "structure_Å": "N1 0.00 0.00 1.65; H2 -0.72 0.42 2.25; H3 0.72 -0.42 2.25; Ru(s) 0.70 1.13 0.02; Ru(s) -0.63 -1.17 0.02; H(l) 2.31 3.87 2.64"}, "notes": ["Some of the clean face's values are from a cell of another width."], "run_times": ["a search for a fragment's layers with the learned potential PET-MAD (244 atoms): 3,726 s on 16 vCPUs (AMD EPYC).", "anneals by molecular dynamics, and relaxations with a learned potential, and not DFT (124 atoms): 136 s on one shared H100.", "relaxations with a learned potential, and not DFT, 2 runs (124 to 127 atoms): 2 to 3 s each on one shared H100.", "rev-vdW-DF2 relaxation of a slab in our DFT code, 9 runs (124 to 127 atoms): 252 to 676 s each on 16 vCPUs (AMD EPYC).", "a run of our DFT code that needed more memory (124 atoms): 637 s on 16 vCPUs (AMD EPYC).", "rev-vdW-DF2 single point on a slab in our DFT code, with a search for lower electronic states (124 atoms): 344 s on 32 vCPUs (AMD EPYC).", "a search for a fragment's poses with the learned potential PET-MAD (103 atoms): 117 s on 16 vCPUs (Intel Xeon).", "a search for a fragment's poses among spectators with the learned potential PET-MAD (127 atoms): 467 s on 16 vCPUs (AMD EPYC).", "r²SCAN+rVV10 single point on a slab in our DFT code, with a search for lower electronic states, 2 runs (124 to 127 atoms): 345 to 955 s each on 16 vCPUs (AMD EPYC, Intel Xeon).", "optB88-vdW single point on a slab in our DFT code, with a search for lower electronic states, 2 runs (124 to 127 atoms): 95 to 108 s each on 16 vCPUs (AMD EPYC).", "RPBE single point on a slab in our DFT code, with a search for lower electronic states, 2 runs (124 to 127 atoms): 77 to 120 s each on 16 vCPUs (AMD EPYC).", "rev-vdW-DF2 single point on a slab in our DFT code, with a search for lower electronic states, 2 runs (124 to 127 atoms): 85 to 858 s each on 16 vCPUs (AMD EPYC).", "rev-vdW-DF2 force constants of an adsorbate by finite differences in our DFT code (127 atoms): 1,455 s on 16 vCPUs (Intel Xeon)."]}